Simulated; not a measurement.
{"formula": "K2PaU2S6", "space_group": "C2/m", "property": "band gap", "method": {"name": "HSE06, without phonons or spin–orbit coupling", "program": "dft", "known_error": "We have no test on such magnets, and in our tests on four magnetic dioxides of actinides HSE06 missed the measured gap by 0.3 eV on average."}, "notes": ["HSE06 with spin–orbit coupling isn't set up here for magnets.", "Spin–orbit coupling, which is left out, splits a partly filled f shell, and may change this gap markedly.", "Coordinates of k are in the reciprocal axes of the conventional cell.", "The remaining notes are on the crystal's structure and ground state.", "Few compounds of Pa have been made, so a missing competing phase is likelier than usual.", "A partly filled 5f shell has several states in r²SCAN, and a calculation can end in one that is up to 0.1 eV per atom above the lowest, with another gap and another ranking of the magnetic orders.", "The ground state's moments on protactinium and uranium are the spins alone, without the orbital moments that spin–orbit coupling brings. The real moments on protactinium and uranium, and their order, may be quite different, or they may vanish.", "r²SCAN puts the filled 5f levels of protactinium and uranium too high and the empty ones too low, so the real gap may be much wider than r²SCAN's.", "r²SCAN+rVV10 can choose the wrong magnetic order, or give one to a crystal that really has none."], "caution": "The crystal's structure or ground state is in some doubt; see the notes after the results.", "values": {"band_gap_eV": 0.84, "gap_type": "direct", "valence_top_at": "zone-boundary point k = (0, 1, 0)", "conduction_bottom_at": "zone-boundary point k = (0, 1, 0)", "least_direct_gap_eV": 0.84, "band_gap_with_spin_orbit_eV": null}, "structure": {"cell": {"a": 7.047, "b": 12.15, "c": 7.79, "beta": 107.49}, "sites": [["K", "4g", 0, 0.1682, 0], ["Pa", "2c", 0, 0, 0.5], ["U", "4h", 0, 0.3349, 0.5], ["S", "4i", 0.2558, 0, 0.2953], ["S", "8j", 0.2301, 0.1648, 0.7031]], "relaxed_in": "r²SCAN+rVV10", "starting_structure": "a calculated one from the Alexandria database"}, "ground_state": {"method": "r²SCAN+rVV10", "program": "dft", "energy_above_hull_meV_per_atom": 53, "band_gap_eV": 0.22, "band_gap_with_spin_orbit_eV": 0.0, "magnetic_order": "ferromagnetic", "kind_of_order_is_decided_in_this_method": false}, "notes_on_the_results": {"notes": ["Both edges belong to the majority spin.", "The remaining notes are on the crystal's structure and ground state.", "The magnetic order is undecided, since the lowest states are too close to rank with confidence.", "The gap depends on the order: in r²SCAN+rVV10 and on the same k-points, another state, with opposed spins and no net moment, has a gap that is 0.10 eV wider."]}, "run_times": {"this_property": ["HSE06 single point with band energies, 3 runs (11 atoms, 3×3×3 k-mesh, spin-polarised): from 5.8 min to 11 min (both of those: bands at 7 k-points) on 16 vCPUs (Intel Xeon), summing to 24 min.", "PBEsol+U single point, 2 runs (11 atoms, 8 k-points, spin-polarised): 35 s to 1.8 min each on 4 vCPUs (Intel Xeon).", "PBEsol+U search for the lowest filling of the orbitals (11 atoms, 8 k-points, spin-polarised, light settings): 92 s on 4 vCPUs (Intel Xeon).", "Together these used 6.7 vCPU-hours."]}}